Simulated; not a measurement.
{"material": "monolayer WSe₂ on TiN(110)", "family": "contacts to monolayer semiconductors", "design": {"channel": "WSe2", "contact": "TiN", "face": "(110)"}, "system": "monolayer WSe₂ on TiN(110)", "channel": "WSe₂", "contact": "TiN", "contact_structure": "rock salt", "contact_face": "(110)", "method": "One unstrained sheet on a slab of the contact, relaxed in r²SCAN+rVV10 by our DFT code, with 0.1 eV of Gaussian smearing, from a structure that the learned potential PET-MAD had chosen and relaxed. The free sheet's HSE06 band edges, with spin–orbit shifts from r²SCAN in VASP, are placed by the electrostatic potential at the sheet's innermost atoms. The values are the cells' weighted mean.", "check_against_measurements": {"summary": "Against published spectra of 18 monolayers on clean conductors (such as those of Bruix et al.), hole barriers were 0.20 eV off (root mean square, and 0.64 at worst), and the change from one channel to another 0.13 eV off, while three monolayer transistors' electron barriers (Xing et al. and Liu et al.) were 0.16 to 0.63 eV under the calculated ones. The change from one contact to another is much less sure: in those spectra it was 0.23 eV off, no better than predicting no change (0.20), and in devices, mostly of thicker flakes that were calculated as one sheet, it was 0.34 eV off against 0.42, a gain that rests on one laboratory's series, with only 5 of 14 large calculated changes measured at half their size or more. One more measured contact gave no result, as its relaxation didn't settle. A later comparison, with one spectrum each of MoSSe, WSSe, PtTe₂, phosphorene, arsenene and PbI₂ (such as that of Sakano et al.), was worse: their hole barriers were 0.38 eV off (0.73 for phosphorene), and a change of channel 0.41 eV, against 0.73 for predicting none. Beyond those, only the dichalcogenides of Mo and W, PtSe₂, InSe and GaSe were compared. The other properties, the metallic compounds and most of the other contacts weren't.", "properties": {"electron barrier": {"bar": "missed, with an error of 0.23 eV in a change of contact in spectra, against 0.20 for predicting no change, though it met the bar in devices and, over all the spectra, for a change of channel", "least_change_taken_as_resolved": "0.45 eV"}, "hole barrier": {"bar": "missed, with an error of 0.23 eV in a change of contact in spectra, against 0.20 for predicting no change, though it met the bar in devices and, over all the spectra, for a change of channel", "least_change_taken_as_resolved": "0.45 eV"}}, "failed": {"a barrier's change between two contacts, against spectra": "an error in a change of 0.23 eV, against a bar of 0.40 and 0.20 for predicting no change, though it beat that against devices"}}, "limits": "This is an ideal, clean and static contact to an undoped sheet, unlike a metal that is evaporated straight onto one. The free sheet's edges are moved rigidly, which leaves out the contact's screening of the gap and the mixing of their states. Barriers read from transistors can be far lower. Only pure Fe, Co and Ni have spin, and no charge density wave is looked for, though a contact's free top layer can relax into one. The sheet can shift one thin slab's work function by up to about 0.3 eV.", "caution": "Some of these results are doubtful; see the notes after them.", "definitions": "The electron barrier is the sheet's conduction edge less the Fermi level, and the hole barrier the Fermi level less its valence edge. The spacing is between the two facing planes of atoms. The work of separation parts the two without letting either relax.", "free_sheet": {"structure": "2H", "lattice_A": [3.299, 3.299], "ionisation_energy_eV": 5.229, "electron_affinity_eV": 3.48}, "values": {"electron_barrier_eV": 0.429, "hole_barrier_eV": 1.321, "work_function_of_slab_underside_eV": 3.081, "vacuum_level_change_on_adding_sheet_eV": 0.841, "rigid_work_of_separation_J_per_m2": 1.064, "spacing_between_outer_planes_A": 2.537}, "cells": [{"contact_thickness": "6 planes", "contact_strains": [0.0411, -0.0437], "area_A2": 75.39, "weight": 0.5, "values": {"electron_barrier_eV": 0.417, "hole_barrier_eV": 1.333, "work_function_of_slab_underside_eV": 3.007, "vacuum_level_change_on_adding_sheet_eV": 0.903, "rigid_work_of_separation_J_per_m2": 1.072, "spacing_between_outer_planes_A": 2.541}, "largest_force_eV_per_A": 0.035, "structure_from_learned_potential": {"cell_A": [[0.0, 5.714, 0.0], [-13.195, 0.0, 0.0], [0.0, 0.0, 27.359]], "symbols": ["W", "Se", "Se", "W", "Se", "Se", "W", "Se", "Se", "W", "Se", "Se", "W", "Se", "Se", "W", "Se", "Se", "W", "Se", "Se", "W", "Se", "Se", "Ti", "Ti", "Ti", "Ti", "Ti", "Ti", "N", "N", "N", "N", "N", "N", "Ti", "Ti", "Ti", "Ti", "Ti", "Ti", "N", "N", "N", "N", "N", "N", "Ti", "Ti", "Ti", "Ti", "Ti", "Ti", "N", "N", "N", "N", "N", "N", "Ti", "Ti", "Ti", "Ti", "Ti", "Ti", "N", "N", "N", "N", "N", "N", "Ti", "Ti", "Ti", "Ti", "Ti", "Ti", "N", "N", "N", "N", "N", "N", "Ti", "Ti", "Ti", "Ti", "Ti", "Ti", "N", "N", "N", "N", "N", "N"], "positions_A": [[-13.473, 2.385, 18.693], [-13.47, 4.281, 20.35], [-13.453, 4.287, 16.942], [-15.125, 5.195, 18.66], [-15.12, 7.107, 20.339], [-15.11, 7.127, 17.062], [-10.18, 2.354, 18.662], [-10.173, 4.259, 20.342], [-10.133, 4.27, 17.033], [-11.818, 5.211, 18.662], [-11.825, 7.116, 20.341], [-11.865, 7.127, 17.031], [-6.873, 2.338, 18.66], [-6.878, 4.25, 20.339], [-6.888, 4.27, 17.062], [-8.526, 5.243, 18.693], [-8.527, 7.138, 20.35], [-8.542, 7.144, 16.941], [-3.581, 2.368, 18.692], [-3.573, 4.27, 20.359], [-3.62, 4.271, 16.992], [-5.223, 5.224, 18.692], [-5.228, 7.126, 20.359], [-5.181, 7.126, 16.995], [-8.808, 2.834, 14.41], [-4.398, 2.855, 14.418], [-0.012, 2.871, 14.421], [-8.775, 0.014, 14.419], [-4.394, -0.001, 14.419], [0.007, -0.022, 14.41], [-2.2, 0.002, 14.416], [-10.999, -0.003, 14.419], [-6.61, -0.002, 14.403], [-2.182, 2.855, 14.402], [-10.983, 2.854, 14.42], [-6.584, 2.858, 14.416], [-10.98, 4.286, 13.089], [-6.603, 4.284, 13.083], [-2.206, 4.289, 13.085], [-11.009, 1.427, 13.089], [-6.587, 1.433, 13.085], [-2.191, 1.428, 13.082], [-4.397, 1.427, 13.036], [0.001, 1.426, 13.034], [-8.796, 1.426, 13.032], [-4.398, 4.285, 13.036], [0.001, 4.283, 13.032], [-8.796, 4.282, 13.034], [0.0, 0.0, 11.51], [-8.797, 0.0, 11.51], [-4.398, 0.0, 11.51], [0.0, 2.857, 11.51], [-8.797, 2.857, 11.51], [-4.398, 2.857, 11.51], [-6.598, 2.857, 11.484], [-2.199, 2.857, 11.484], [-10.996, 2.857, 11.484], [-6.598, 0.0, 11.484], [-2.199, 0.0, 11.484], [-10.996, 0.0, 11.484], [-2.199, 1.428, 9.961], [-10.996, 1.428, 9.961], [-6.598, 1.428, 9.961], [-2.199, 4.285, 9.961], [-10.996, 4.285, 9.961], [-6.598, 4.285, 9.961], [-8.797, 4.285, 9.987], [-4.398, 4.285, 9.987], [0.0, 4.285, 9.987], [-8.797, 1.428, 9.987], [-4.398, 1.428, 9.987], [0.0, 1.428, 9.987], [-4.398, 2.857, 8.383], [0.0, 2.857, 8.383], [-8.797, 2.857, 8.383], [-4.398, 5.714, 8.383], [0.0, 5.714, 8.383], [-8.797, 5.714, 8.383], [-10.996, 0.0, 8.46], [-6.598, 0.0, 8.46], [-2.199, 0.0, 8.46], [-10.996, 2.857, 8.46], [-6.598, 2.857, 8.46], [-2.199, 2.857, 8.46], [-6.598, 4.285, 7.124], [-2.199, 4.285, 7.124], [-10.996, 4.285, 7.124], [-6.598, 1.428, 7.124], [-2.199, 1.428, 7.124], [-10.996, 1.428, 7.124], [0.0, 1.428, 7.0], [-8.797, 1.428, 7.0], [-4.398, 1.428, 7.0], [0.0, 4.285, 7.0], [-8.797, 4.285, 7.0], [-4.398, 4.285, 7.0]]}, "structure_after_dft": {"cell_A": [[0.0, 5.714, 0.0], [-13.195, 0.0, 0.0], [0.0, 0.0, 27.359]], "symbols": ["W", "Se", "Se", "W", "Se", "Se", "W", "Se", "Se", "W", "Se", "Se", "W", "Se", "Se", "W", "Se", "Se", "W", "Se", "Se", "W", "Se", "Se", "Ti", "Ti", "Ti", "Ti", "Ti", "Ti", "N", "N", "N", "N", "N", "N", "Ti", "Ti", "Ti", "Ti", "Ti", "Ti", "N", "N", "N", "N", "N", "N", "Ti", "Ti", "Ti", "Ti", "Ti", "Ti", "N", "N", "N", "N", "N", "N", "Ti", "Ti", "Ti", "Ti", "Ti", "Ti", "N", "N", "N", "N", "N", "N", "Ti", "Ti", "Ti", "Ti", "Ti", "Ti", "N", "N", "N", "N", "N", "N", "Ti", "Ti", "Ti", "Ti", "Ti", "Ti", "N", "N", "N", "N", "N", "N"], "positions_A": [[-13.478, 2.657, 18.655], [-13.46, 4.569, 20.306], [-13.458, 4.589, 16.938], [-15.134, 5.502, 18.659], [-15.115, 7.405, 20.328], [-15.114, 7.392, 17.008], [-10.197, 2.65, 18.644], [-10.158, 4.549, 20.317], [-10.122, 4.539, 16.967], [-11.797, 5.507, 18.644], [-11.836, 7.406, 20.317], [-11.873, 7.396, 16.966], [-6.86, 2.644, 18.659], [-6.879, 4.548, 20.328], [-6.88, 4.534, 17.008], [-8.516, 5.514, 18.655], [-8.534, 7.425, 20.306], [-8.536, 7.446, 16.938], [-3.566, 2.659, 18.659], [-3.588, 4.564, 20.324], [-3.617, 4.566, 16.953], [-5.233, 5.516, 18.659], [-5.212, 7.42, 20.325], [-5.182, 7.422, 16.953], [-8.793, 2.845, 14.416], [-4.423, 2.842, 14.429], [0.161, 2.842, 14.44], [-8.944, -0.014, 14.438], [-4.37, -0.015, 14.428], [-0.011, -0.012, 14.417], [-2.187, 0.003, 14.427], [-10.983, 0.005, 14.426], [-6.525, 0.001, 14.414], [-2.28, 2.858, 14.413], [-11.002, 2.862, 14.429], [-6.608, 2.86, 14.425], [-10.987, 4.28, 13.056], [-6.614, 4.292, 13.109], [-2.191, 4.268, 13.108], [-11.004, 1.421, 13.056], [-6.605, 1.412, 13.109], [-2.181, 1.435, 13.108], [-4.4, 1.422, 13.041], [0.008, 1.431, 13.044], [-8.799, 1.417, 13.045], [-4.396, 4.279, 13.041], [0.004, 4.274, 13.046], [-8.804, 4.287, 13.042], [0.0, 0.0, 11.534], [-8.797, 0.0, 11.534], [-4.398, 0.0, 11.534], [0.0, 2.857, 11.534], [-8.797, 2.857, 11.534], [-4.398, 2.857, 11.534], [-6.598, 2.857, 11.506], [-2.199, 2.857, 11.506], [-10.996, 2.857, 11.506], [-6.598, 0.0, 11.506], [-2.199, 0.0, 11.506], [-10.996, 0.0, 11.506], [-2.199, 1.428, 10.002], [-10.996, 1.428, 10.002], [-6.598, 1.428, 10.002], [-2.199, 4.285, 10.002], [-10.996, 4.285, 10.002], [-6.598, 4.285, 10.002], [-8.797, 4.285, 10.012], [-4.398, 4.285, 10.012], [0.0, 4.285, 10.012], [-8.797, 1.428, 10.012], [-4.398, 1.428, 10.012], [0.0, 1.428, 10.012], [-4.398, 2.857, 8.416], [0.0, 2.857, 8.416], [-8.797, 2.857, 8.416], [-4.398, 5.714, 8.416], [0.0, 5.714, 8.416], [-8.797, 5.714, 8.416], [-10.996, 0.0, 8.495], [-6.598, 0.0, 8.495], [-2.199, 0.0, 8.495], [-10.996, 2.857, 8.495], [-6.598, 2.857, 8.495], [-2.199, 2.857, 8.495], [-6.598, 4.285, 7.149], [-2.199, 4.285, 7.149], [-10.996, 4.285, 7.149], [-6.598, 1.428, 7.149], [-2.199, 1.428, 7.149], [-10.996, 1.428, 7.149], [0.0, 1.428, 7.049], [-8.797, 1.428, 7.049], [-4.398, 1.428, 7.049], [0.0, 4.285, 7.049], [-8.797, 4.285, 7.049], [-4.398, 4.285, 7.049]]}}, {"contact_thickness": "7 planes", "contact_strains": [0.0411, -0.0437], "area_A2": 75.39, "weight": 0.5, "values": {"electron_barrier_eV": 0.441, "hole_barrier_eV": 1.309, "work_function_of_slab_underside_eV": 3.156, "vacuum_level_change_on_adding_sheet_eV": 0.78, "rigid_work_of_separation_J_per_m2": 1.057, "spacing_between_outer_planes_A": 2.533}, "largest_force_eV_per_A": 0.029, "structure_from_learned_potential": {"cell_A": [[0.0, 5.714, 0.0], [-13.195, 0.0, 0.0], [0.0, 0.0, 28.882]], "symbols": ["W", "Se", "Se", "W", "Se", "Se", "W", "Se", "Se", "W", "Se", "Se", "W", "Se", "Se", "W", "Se", "Se", "W", "Se", "Se", "W", "Se", "Se", "Ti", "Ti", "Ti", "Ti", "Ti", "Ti", "N", "N", "N", "N", "N", "N", "Ti", "Ti", "Ti", "Ti", "Ti", "Ti", "N", "N", "N", "N", "N", "N", "Ti", "Ti", "Ti", "Ti", "Ti", "Ti", "N", "N", "N", "N", "N", "N", "Ti", "Ti", "Ti", "Ti", "Ti", "Ti", "N", "N", "N", "N", "N", "N", "Ti", "Ti", "Ti", "Ti", "Ti", "Ti", "N", "N", "N", "N", "N", "N", "Ti", "Ti", "Ti", "Ti", "Ti", "Ti", "N", "N", "N", "N", "N", "N", "Ti", "Ti", "Ti", "Ti", "Ti", "Ti", "N", "N", "N", "N", "N", "N"], "positions_A": [[-22.254, 2.384, 20.216], [-22.25, 4.28, 21.873], [-22.235, 4.286, 18.464], [-23.905, 5.194, 20.185], [-23.9, 7.106, 21.863], [-23.889, 7.127, 18.585], [-18.961, 2.353, 20.184], [-18.952, 4.258, 21.863], [-18.913, 4.269, 18.555], [-20.599, 5.21, 20.184], [-20.605, 7.115, 21.864], [-20.646, 7.126, 18.554], [-15.653, 2.336, 20.182], [-15.658, 4.249, 21.86], [-15.666, 4.27, 18.584], [-17.306, 5.242, 20.214], [-17.307, 7.137, 21.871], [-17.324, 7.143, 18.462], [-12.361, 2.366, 20.215], [-12.354, 4.269, 21.882], [-12.4, 4.269, 18.518], [-14.003, 5.225, 20.215], [-14.01, 7.126, 21.882], [-13.96, 7.126, 18.515], [-8.804, 2.871, 15.942], [-4.406, 2.835, 15.932], [0.011, 2.855, 15.939], [-8.792, -0.022, 15.932], [-4.381, 0.014, 15.941], [-0.006, 0.0, 15.94], [-2.204, -0.002, 15.924], [-10.994, 0.002, 15.936], [-6.596, -0.002, 15.939], [-2.191, 2.859, 15.935], [-10.986, 2.855, 15.922], [-6.589, 2.854, 15.94], [-11.003, 4.29, 14.603], [-6.581, 4.287, 14.607], [-2.204, 4.284, 14.602], [-10.987, 1.428, 14.601], [-6.61, 1.428, 14.607], [-2.19, 1.434, 14.604], [-4.398, 1.426, 14.557], [0.001, 1.427, 14.56], [-8.795, 1.426, 14.559], [-4.397, 4.283, 14.558], [0.0, 4.284, 14.56], [-8.796, 4.283, 14.557], [0.0, 0.0, 13.034], [-8.797, 0.0, 13.034], [-4.398, 0.0, 13.034], [0.0, 2.857, 13.034], [-8.797, 2.857, 13.034], [-4.398, 2.857, 13.034], [-6.598, 2.857, 13.0], [-2.199, 2.857, 13.0], [-10.996, 2.857, 13.0], [-6.598, 0.0, 13.0], [-2.199, 0.0, 13.0], [-10.996, 0.0, 13.0], [-2.199, 1.428, 11.493], [-10.996, 1.428, 11.493], [-6.598, 1.428, 11.493], [-2.199, 4.285, 11.493], [-10.996, 4.285, 11.493], [-6.598, 4.285, 11.493], [-8.797, 4.285, 11.501], [-4.398, 4.285, 11.501], [0.0, 4.285, 11.501], [-8.797, 1.428, 11.501], [-4.398, 1.428, 11.501], [0.0, 1.428, 11.501], [-4.398, 2.857, 9.968], [0.0, 2.857, 9.968], [-8.797, 2.857, 9.968], [-4.398, 5.714, 9.968], [0.0, 5.714, 9.968], [-8.797, 5.714, 9.968], [-10.996, 0.0, 9.989], [-6.598, 0.0, 9.989], [-2.199, 0.0, 9.989], [-10.996, 2.857, 9.989], [-6.598, 2.857, 9.989], [-2.199, 2.857, 9.989], [-6.598, 4.285, 8.384], [-2.199, 4.285, 8.384], [-10.996, 4.285, 8.384], [-6.598, 1.428, 8.384], [-2.199, 1.428, 8.384], [-10.996, 1.428, 8.384], [0.0, 1.428, 8.461], [-8.797, 1.428, 8.461], [-4.398, 1.428, 8.461], [0.0, 4.285, 8.461], [-8.797, 4.285, 8.461], [-4.398, 4.285, 8.461], [-8.797, 0.0, 7.126], [-4.398, 0.0, 7.126], [0.0, 0.0, 7.126], [-8.797, 2.857, 7.126], [-4.398, 2.857, 7.126], [0.0, 2.857, 7.126], [-2.199, 2.857, 7.0], [-10.996, 2.857, 7.0], [-6.598, 2.857, 7.0], [-2.199, 5.714, 7.0], [-10.996, 5.714, 7.0], [-6.598, 5.714, 7.0]]}, "structure_after_dft": {"cell_A": [[0.0, 5.714, 0.0], [-13.195, 0.0, 0.0], [0.0, 0.0, 28.882]], "symbols": ["W", "Se", "Se", "W", "Se", "Se", "W", "Se", "Se", "W", "Se", "Se", "W", "Se", "Se", "W", "Se", "Se", "W", "Se", "Se", "W", "Se", "Se", "Ti", "Ti", "Ti", "Ti", "Ti", "Ti", "N", "N", "N", "N", "N", "N", "Ti", "Ti", "Ti", "Ti", "Ti", "Ti", "N", "N", "N", "N", "N", "N", "Ti", "Ti", "Ti", "Ti", "Ti", "Ti", "N", "N", "N", "N", "N", "N", "Ti", "Ti", "Ti", "Ti", "Ti", "Ti", "N", "N", "N", "N", "N", "N", "Ti", "Ti", "Ti", "Ti", "Ti", "Ti", "N", "N", "N", "N", "N", "N", "Ti", "Ti", "Ti", "Ti", "Ti", "Ti", "N", "N", "N", "N", "N", "N", "Ti", "Ti", "Ti", "Ti", "Ti", "Ti", "N", "N", "N", "N", "N", "N"], "positions_A": [[-22.258, 2.615, 20.166], [-22.239, 4.533, 21.812], [-22.248, 4.557, 18.451], [-23.921, 5.468, 20.178], [-23.893, 7.369, 21.847], [-23.898, 7.347, 18.522], [-18.986, 2.622, 20.15], [-18.947, 4.515, 21.827], [-18.907, 4.514, 18.466], [-20.576, 5.478, 20.15], [-20.615, 7.372, 21.828], [-20.654, 7.37, 18.467], [-15.642, 2.611, 20.179], [-15.669, 4.512, 21.848], [-15.663, 4.49, 18.523], [-17.304, 5.472, 20.166], [-17.324, 7.389, 21.813], [-17.315, 7.414, 18.451], [-12.342, 2.617, 20.177], [-12.374, 4.523, 21.841], [-12.402, 4.524, 18.472], [-14.025, 5.474, 20.177], [-13.993, 7.38, 21.841], [-13.966, 7.381, 18.471], [-8.866, 2.845, 15.961], [-4.487, 2.842, 15.948], [-0.166, 2.847, 15.968], [-8.708, -0.015, 15.947], [-4.328, -0.012, 15.96], [0.173, -0.01, 15.971], [-2.326, 0.006, 15.927], [-11.046, 0.004, 15.937], [-6.685, 0.0, 15.928], [-2.149, 2.861, 15.936], [-10.877, 2.863, 15.927], [-6.511, 2.857, 15.929], [-10.989, 4.274, 14.571], [-6.59, 4.284, 14.572], [-2.203, 4.293, 14.576], [-10.992, 1.436, 14.574], [-6.606, 1.427, 14.572], [-2.206, 1.417, 14.573], [-4.402, 1.416, 14.561], [-0.004, 1.426, 14.577], [-8.79, 1.427, 14.56], [-4.405, 4.283, 14.56], [0.004, 4.283, 14.577], [-8.793, 4.273, 14.561], [0.0, 0.0, 13.058], [-8.797, 0.0, 13.058], [-4.398, 0.0, 13.058], [0.0, 2.857, 13.058], [-8.797, 2.857, 13.058], [-4.398, 2.857, 13.058], [-6.598, 2.857, 13.017], [-2.199, 2.857, 13.017], [-10.996, 2.857, 13.017], [-6.598, 0.0, 13.017], [-2.199, 0.0, 13.017], [-10.996, 0.0, 13.017], [-2.199, 1.428, 11.521], [-10.996, 1.428, 11.521], [-6.598, 1.428, 11.521], [-2.199, 4.285, 11.521], [-10.996, 4.285, 11.521], [-6.598, 4.285, 11.521], [-8.797, 4.285, 11.526], [-4.398, 4.285, 11.526], [0.0, 4.285, 11.526], [-8.797, 1.428, 11.526], [-4.398, 1.428, 11.526], [0.0, 1.428, 11.526], [-4.398, 2.857, 10.006], [0.0, 2.857, 10.006], [-8.797, 2.857, 10.006], [-4.398, 5.714, 10.006], [0.0, 5.714, 10.006], [-8.797, 5.714, 10.006], [-10.996, 0.0, 10.019], [-6.598, 0.0, 10.019], [-2.199, 0.0, 10.019], [-10.996, 2.857, 10.019], [-6.598, 2.857, 10.019], [-2.199, 2.857, 10.019], [-6.598, 4.285, 8.439], [-2.199, 4.285, 8.439], [-10.996, 4.285, 8.439], [-6.598, 1.428, 8.439], [-2.199, 1.428, 8.439], [-10.996, 1.428, 8.439], [0.0, 1.428, 8.498], [-8.797, 1.428, 8.498], [-4.398, 1.428, 8.498], [0.0, 4.285, 8.498], [-8.797, 4.285, 8.498], [-4.398, 4.285, 8.498], [-8.797, 0.0, 7.147], [-4.398, 0.0, 7.147], [0.0, 0.0, 7.147], [-8.797, 2.857, 7.147], [-4.398, 2.857, 7.147], [0.0, 2.857, 7.147], [-2.199, 2.857, 7.059], [-10.996, 2.857, 7.059], [-6.598, 2.857, 7.059], [-2.199, 5.714, 7.059], [-10.996, 5.714, 7.059], [-6.598, 5.714, 7.059]]}}], "notes_on_the_results": {"notes": ["the sheet is chemically bound, by over 1 J/m², so mixed states may lie in its gap, and the barriers only say where the free sheet's edges would lie"]}, "run_times": ["starting structure from the learned potential PET-MAD, 2 runs (96 to 108 atoms): 66 to 74 s each on 16 vCPUs (AMD EPYC).", "r²SCAN+rVV10 relaxation in our DFT code, 2 runs (96 to 108 atoms): 629 to 1,159 s each on 60 vCPUs (AMD EPYC).", "r²SCAN+rVV10 single point in our DFT code, 2 runs (96 to 108 atoms): 150 to 228 s each on 60 vCPUs (AMD EPYC).", "r²SCAN+rVV10 single points on the whole and its two parts in our DFT code, 2 runs (96 to 108 atoms): 249 to 255 s each on 60 vCPUs (AMD EPYC)."]}